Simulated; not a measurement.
{"formula": "BiCdI", "space_group": "P2_1/m", "property": "electric field gradients and quadrupole couplings", "method": {"name": "r²SCAN+rVV10", "program": "dft", "known_error": "In our tests on 74 crystals, 83 quadrupole couplings of various elements lay typically 10% from the measured ones, and within 25% four times in five, though small ones can be far off."}, "notes": ["The gradients are for atoms at rest. Vzz is the tensor's principal value of largest size. A coupling is the size of eQVzz/h, for the isotope's tabulated quadrupole moment Q (Stone, IAEA, INDC(NDS)-0833, 2021, and for Bi arXiv:2503.19488). The gradients are calculated with harder PAW data than usual, which can change the gradients at elements other than Bi by about a tenth.", "Spin–orbit coupling is left out, which can move the gradients at and beside Bi and I. In our tests it moved some heavy elements' by next to nothing, and Bi's in Bi₂Se₃ by over half.", "The remaining notes are on the crystal's structure and ground state.", "The ground state's two gaps alone don't show whether spin–orbit coupling has inverted the bands.", "Without spin–orbit coupling, the gap in r²SCAN+rVV10 of a compound of Pb, Bi or Po can be far wider than the real one, as it is in PbTe and Bi₂Te₃.", "With spin–orbit coupling a gap in r²SCAN+rVV10 is usually too narrow, unless the bands are inverted, so it needn't be nearer the real one than the gap without."], "caution": "Some of these results are doubtful; see the notes after them.", "values": {"sites": {"Bi": {"Vzz_1e21_V_per_m2": -19.1, "asymmetry": 0.88, "Vzz_axis": "towards a neighbouring Cd", "isotope": "209Bi", "quadrupole_coupling_size_MHz": 195, "highest_NQR_line_MHz": 30.3}, "Cd": {"Vzz_1e21_V_per_m2": -13.2, "asymmetry": 0.05}, "I": {"Vzz_1e21_V_per_m2": -4.52, "asymmetry": 0.83, "isotope": "127I", "quadrupole_coupling_size_MHz": 75.2, "highest_NQR_line_MHz": 20.5}}}, "structure": {"cell": {"a": 5.231, "b": 4.407, "c": 9.543, "beta": 103.4}, "sites": [["Bi", "2e", 0.1991, 0.25, 0.0526], ["Cd", "2e", 0.0378, 0.25, 0.3138], ["I", "2e", 0.3125, 0.25, 0.6252]], "relaxed_in": "r²SCAN+rVV10", "starting_structure": "a calculated one from the Alexandria database"}, "ground_state": {"method": "r²SCAN+rVV10", "program": "dft", "energy_above_hull_meV_per_atom": 41, "magnetic_order": "none"}, "notes_on_the_results": {"notes": ["By Löwdin's projections, Bi's p orbital along the axis of Vzz holds 1.28 electrons, and the two across it 1.04 each on average. These counts move charge from anions to cations, so they compare only between sites with like neighbours, and to about 0.03 electron. In our tests such counts followed large changes of a gradient, but not always those of about 10%.", "Where the asymmetry is near 1, Vzz's sign and axis say little."]}, "run_times": {"this_property": ["r²SCAN+rVV10 single point with electric field gradients (6 atoms, 180 k-points, 800 eV cutoff): 70 s on 4 vCPUs (Intel Xeon).", "r²SCAN+rVV10 single point (6 atoms, 180 k-points): 40 s on 4 vCPUs (Intel Xeon).", "Together these used 7.3 vCPU-minutes."]}}